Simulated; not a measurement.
{"material": "amorphous SiO₂/largely crystalline HfO₂ with an oxide layer of 75% Sn and 25% W", "family": "dipole layers between amorphous silica and largely crystalline hafnia", "design": {"dopant": "Sn", "codopant": "W", "share": 25}, "added_cations_1e14_per_cm2": {"Sn": 5.44, "W": 1.81}, "method": "Learned potentials made this structure. NEP89 quenched the two films, and PET-MAD relaxed them, and then, with every mass set to 25 u, melted the middle of the stack at 5000 K, held it at 3200 K for 4.5 ps, cooled it to 1400 K in 9 ps and then to 100 K, and relaxed it. r²SCAN at 500 eV (PAW, Γ point, dipole correction) then relaxed it for up to 12 steps, towards 0.12 eV/Å. Atoms tagged 0 stayed where the potentials put them, and those tagged 2 moved as one body. The undoped stacks' and crystalline oxides' values were calculated beforehand in the DFT code, with the same PAW files. A threshold shift is the vacuum step of a blank, which is the same stack with a layer of HfO₂, less this stack's.", "check_against_measurements": "This method missed its check: for six elements, differences between mean shifts were 0.32 V off, where 0.25 was allowed and predicting no change gives 0.44. That supports a large change's direction, and not its size. The other quantities are unchecked. No measured shift was compared for Sn. No measured shift was compared for W.", "limits": "There is no silicon channel, gate metal or fixed charge, and the layer was put at the interface by hand. The potentials have no explicit long-range electrostatics. PET-MAD's energies favour large dipoles more than r²SCAN's do, so it probably exaggerates differences between layers. The slab's free faces can set its gap. The melt's height is fixed by an assumed volume for each oxide, which the added thickness mostly repeats.", "note": "This is one small glass. Its step scatters from glass to glass by 0.6 to 1.2 V, depending on the layer, so only the mean of many is a prediction. A state's shares are as the DFT code divides it among the atoms, and another division would give other shares.", "zero_of_the_shifts": "The blank only adds HfO₂ to HfO₂, which should shift nothing, yet its vacuum step lies 0.26 ± 0.05 V from that of the stack with no layer, for an unknown cause. So the zero of these shifts is unsure by about that much, and those from the blank were mostly more negative than the measured ones. This layer's mean shift is negative from the blank and positive from the stack with no layer, so the calculation doesn't show which way it moves a threshold.", "threshold_shift_of_all_cells_V": {"mean": -0.111, "standard_error": 0.076, "cells": 116, "mean_from_the_stack_with_no_layer": 0.153}, "r2SCAN": {"vacuum_step_hafnia_less_silica_eV": -2.241, "slab_gap_eV": 2.164, "highest_filled_state_shares": {"O": 0.96, "Si": 0.03, "Hf": 0.0, "Sn": 0.01, "W": 0.0}, "lowest_empty_state_shares": {"O": 0.58, "Si": 0.01, "Hf": 0.03, "Sn": 0.3, "W": 0.08}, "threshold_shift_V": 1.507, "largest_force_left_eV_per_angstrom": 0.782, "dopants": {"Sn": {"effective_coordination_number": 4.68, "oxygen_bond_angstrom": 2.069, "share_of_its_oxygens_on_Si": 0.52, "share_of_its_oxygens_on_Hf": 0.3}, "W": {"effective_coordination_number": 3.92, "oxygen_bond_angstrom": 1.782, "share_of_its_oxygens_on_Si": 0.12, "share_of_its_oxygens_on_Hf": 0.38}}, "Si_O_Si_bridges": 42, "oxygens_on_one_Si": 12, "O_O_bonds": 1}, "structure_from_the_learned_potentials": {"cell_angstrom": [10.5, 10.5, 30.0], "elements": "O O Si O O O O O O O Si O O O Si Si O O Si Si O O Si Si O O Si O Si Si O Si Si Si Si Si O Si Si O Si O Si O O O O O Si O O O O O O Si O O O O O O O Si O O Si O O O O O O Hf Hf Hf O O O Hf O O O O O Hf O O O Hf Hf Hf O O O Hf O O O O O Hf O O O O O O O Hf O O O O Hf O Hf O O Hf Hf O O O Hf O O O O O Hf O Hf Hf Hf Hf O Hf O O O Hf O Hf O O O O O O O Sn Sn W Sn Sn O O Sn O W O O O O O Sn O O O", "tags": "10100010110100101111011010000011100011111111101011110000100000100001011122112221211122111112122221211212212122121111121221112222222111121112222111111111111111111111111111", "positions_angstrom": [[8.496, 8.778, 10.169], [10.096, 2.97, 6.227], [1.259, 9.594, 11.412], [10.276, 7.886, 8.35], [8.275, 9.634, 7.707], [0.673, 5.413, 7.468], [8.056, 4.22, 10.642], [6.567, 9.819, 5.562], [1.059, 6.243, 9.873], [1.106, 0.426, 12.315], [7.968, 6.648, 6.576], [6.257, 5.733, 13.089], [10.433, 0.871, 7.771], [6.603, 4.826, 8.568], [6.562, 6.996, 12.101], [10.237, 1.318, 6.217], [3.926, 4.055, 17.301], [8.676, 10.268, 12.27], [8.484, 1.344, 11.954], [1.363, 4.943, 10.785], [8.426, 7.992, 5.72], [5.043, 10.306, 11.178], [5.147, 4.502, 12.733], [3.906, 7.888, 8.126], [3.75, 5.184, 13.198], [9.047, 0.356, 5.592], [1.273, 0.52, 8.602], [5.052, 3.951, 6.746], [8.095, 9.594, 6.094], [8.754, 8.41, 8.658], [5.45, 4.323, 11.094], [4.278, 8.924, 11.152], [3.17, 2.62, 9.947], [2.573, 0.771, 6.062], [4.541, 2.48, 7.197], [5.128, 10.182, 6.227], [2.722, 8.94, 11.695], [0.487, 1.432, 13.434], [8.936, 8.796, 11.719], [7.933, 7.781, 12.51], [6.676, 4.917, 10.189], [5.159, 7.882, 12.138], [3.568, 5.463, 16.54], [3.601, 2.066, 11.375], [1.441, 5.561, 12.254], [2.347, 10.496, 7.498], [9.573, 2.063, 12.946], [4.578, 6.407, 7.977], [9.338, 3.359, 10.176], [0.163, 3.856, 10.923], [6.751, 6.491, 10.583], [9.038, 1.793, 10.47], [7.896, 7.128, 8.145], [5.435, 1.147, 6.909], [3.135, 2.264, 6.401], [9.962, 4.317, 7.189], [2.643, 4.165, 10.137], [4.354, 2.448, 8.803], [2.32, 7.533, 7.887], [6.473, 6.124, 6.219], [8.878, 5.3, 6.466], [1.109, 0.936, 5.382], [4.182, 8.357, 9.638], [0.96, 6.769, 8.362], [9.624, 3.639, 8.636], [4.681, 8.892, 7.112], [5.628, 5.337, 7.369], [1.869, 1.851, 9.301], [3.78, 10.468, 5.303], [0.047, 8.554, 11.809], [1.581, 2.542, 13.828], [1.081, 9.954, 9.818], [5.794, 5.741, 22.687], [7.048, 2.239, 24.268], [8.79, 3.869, 19.066], [6.13, 2.316, 20.581], [8.517, 5.743, 22.873], [5.794, 2.24, 22.686], [5.756, 0.49, 24.643], [3.342, 7.443, 19.253], [5.755, 7.496, 24.642], [5.655, 8.276, 15.832], [2.343, 2.194, 19.069], [9.58, 5.842, 19.129], [0.501, 3.992, 24.634], [9.633, 7.492, 23.161], [4.713, 10.488, 13.994], [7.242, 7.55, 20.92], [7.168, 4.192, 20.392], [3.452, 0.346, 19.096], [8.691, 0.51, 19.358], [7.05, 9.238, 24.268], [1.96, 0.418, 20.782], [3.269, 2.242, 22.882], [5.797, 9.237, 22.684], [9.631, 3.992, 23.16], [0.502, 0.491, 24.635], [4.643, 7.493, 21.068], [8.518, 9.241, 22.874], [4.66, 3.924, 21.087], [9.937, 9.255, 19.126], [4.381, 7.494, 23.172], [10.407, 4.805, 14.488], [8.198, 7.49, 24.691], [2.943, 3.992, 24.694], [4.686, 0.539, 20.883], [5.755, 3.994, 24.643], [4.863, 2.403, 19.005], [8.196, 3.992, 24.686], [1.793, 9.24, 24.268], [1.891, 7.43, 20.729], [0.501, 7.491, 24.635], [9.603, 3.982, 17.134], [4.599, 5.696, 19.242], [6.024, 5.89, 20.565], [8.014, 3.46, 14.837], [0.896, 2.161, 20.577], [0.544, 5.736, 22.678], [7.223, 0.6, 20.845], [1.795, 5.739, 24.267], [7.05, 5.742, 24.268], [9.91, 7.504, 21.065], [3.445, 6.916, 17.244], [4.693, 9.068, 19.131], [9.632, 0.492, 23.162], [3.266, 9.244, 22.882], [2.942, 0.492, 24.697], [3.267, 5.743, 22.881], [0.541, 2.24, 22.68], [8.198, 0.49, 24.689], [4.382, 0.492, 23.173], [9.918, 0.476, 21.047], [8.637, 7.685, 19.437], [0.869, 9.224, 20.545], [6.044, 9.302, 20.553], [4.383, 3.994, 23.171], [9.605, 8.622, 16.162], [3.317, 3.988, 19.463], [2.211, 9.214, 18.932], [0.543, 9.237, 22.68], [8.514, 2.241, 22.874], [1.795, 2.241, 24.266], [2.941, 7.492, 24.695], [0.678, 5.699, 20.52], [2.051, 5.569, 19.024], [7.441, 9.383, 19.032], [1.88, 3.953, 20.924], [7.422, 2.212, 18.844], [6.993, 4.517, 17.347], [2.318, 5.295, 15.557], [6.952, 6.785, 18.592], [5.791, 2.962, 17.324], [5.498, 10.379, 15.804], [9.166, 10.219, 15.728], [1.863, 4.501, 13.827], [5.082, 1.312, 12.522], [6.97, 1.731, 12.098], [8.115, 6.27, 15.639], [4.076, 7.504, 14.479], [9.977, 2.208, 19.15], [8.998, 4.638, 15.571], [5.17, 3.086, 13.476], [4.959, 5.734, 15.627], [0.053, 0.492, 14.727], [7.517, 10.116, 15.056], [6.259, 1.7, 15.988], [6.464, 6.523, 16.717], [9.013, 0.582, 17.249], [9.848, 3.999, 20.952], [4.16, 0.326, 17.213]]}, "structure_after_r2SCAN": {"cell_angstrom": [10.5, 10.5, 30.0], "elements": "O O Si O O O O O O O Si O O O Si Si O O Si Si O O Si Si O O Si O Si Si O Si Si Si Si Si O Si Si O Si O Si O O O O O Si O O O O O O Si O O O O O O O Si O O Si O O O O O O Hf Hf Hf O O O Hf O O O O O Hf O O O Hf Hf Hf O O O Hf O O O O O Hf O O O O O O O Hf O O O O Hf O Hf O O Hf Hf O O O Hf O O O O O Hf O Hf Hf Hf Hf O Hf O O O Hf O Hf O O O O O O O Sn Sn W Sn Sn O O Sn O W O O O O O Sn O O O", "tags": "10100010110100101111011010000011100011111111101011110000100000100001011122112221211122111112122221211212212122121111121221112222222111121112222111111111111111111111111111", "positions_angstrom": [[8.559, 8.81, 10.178], [10.096, 2.97, 6.227], [1.316, 9.684, 11.448], [10.276, 7.886, 8.35], [8.275, 9.634, 7.707], [0.673, 5.413, 7.468], [8.1, 4.294, 10.644], [6.567, 9.819, 5.562], [1.059, 6.268, 9.871], [1.196, 0.527, 12.375], [7.968, 6.648, 6.576], [6.404, 5.722, 13.037], [10.433, 0.871, 7.771], [6.603, 4.826, 8.568], [6.61, 7.026, 12.097], [10.237, 1.318, 6.217], [4.255, 4.977, 17.254], [8.745, 10.301, 12.308], [8.595, 1.383, 12.03], [1.41, 4.987, 10.772], [8.426, 7.992, 5.72], [5.144, 10.325, 11.213], [5.255, 4.547, 12.709], [3.906, 7.888, 8.126], [3.869, 5.222, 13.133], [9.047, 0.356, 5.592], [1.273, 0.52, 8.602], [5.052, 3.951, 6.746], [8.095, 9.594, 6.094], [8.754, 8.41, 8.658], [5.503, 4.315, 11.076], [4.334, 8.957, 11.141], [3.157, 2.641, 9.909], [2.573, 0.771, 6.062], [4.541, 2.48, 7.197], [5.128, 10.182, 6.227], [2.8, 9.062, 11.739], [0.648, 1.592, 13.469], [9.004, 8.838, 11.723], [7.987, 7.815, 12.494], [6.706, 4.959, 10.172], [5.221, 7.959, 12.185], [3.78, 6.268, 16.324], [3.592, 2.065, 11.344], [1.549, 5.674, 12.201], [2.347, 10.496, 7.498], [9.638, 2.062, 13.114], [4.578, 6.407, 7.977], [9.38, 3.424, 10.19], [0.197, 3.924, 10.959], [6.724, 6.542, 10.562], [9.145, 1.862, 10.568], [7.896, 7.128, 8.145], [5.435, 1.147, 6.909], [3.135, 2.264, 6.401], [9.962, 4.317, 7.189], [2.669, 4.191, 10.118], [4.354, 2.448, 8.803], [2.32, 7.533, 7.887], [6.473, 6.124, 6.219], [8.878, 5.3, 6.466], [1.109, 0.936, 5.382], [4.193, 8.382, 9.646], [0.96, 6.769, 8.362], [9.624, 3.639, 8.636], [4.681, 8.892, 7.112], [5.628, 5.337, 7.369], [1.854, 1.874, 9.288], [3.78, 10.468, 5.303], [0.122, 8.633, 11.868], [1.649, 2.785, 13.866], [1.11, 9.994, 9.859], [6.107, 6.808, 22.57], [7.362, 3.306, 24.151], [9.054, 4.936, 18.937], [6.434, 3.382, 20.493], [8.83, 6.81, 22.757], [6.108, 3.307, 22.569], [6.07, 1.557, 24.526], [3.536, 8.36, 19.02], [6.068, 8.563, 24.526], [5.921, 9.028, 15.897], [2.574, 3.226, 18.96], [9.896, 6.865, 19.018], [0.815, 5.059, 24.518], [9.946, 8.558, 23.044], [4.883, 10.77, 14.127], [7.588, 8.618, 20.725], [7.441, 5.225, 20.274], [3.632, 1.534, 19.282], [9.002, 1.569, 19.284], [7.364, 10.305, 24.151], [2.252, 1.503, 20.76], [3.582, 3.309, 22.766], [6.11, 10.304, 22.568], [9.944, 5.058, 23.043], [0.816, 1.558, 24.519], [4.972, 8.656, 20.785], [8.832, 10.308, 22.758], [4.958, 4.956, 20.944], [10.278, 10.376, 19.068], [4.694, 8.561, 23.056], [10.563, 5.215, 14.365], [8.511, 8.557, 24.574], [3.256, 5.059, 24.578], [4.971, 1.491, 20.814], [6.068, 5.061, 24.526], [5.089, 3.297, 18.947], [8.509, 5.058, 24.57], [2.107, 10.307, 24.151], [2.207, 8.45, 20.582], [0.814, 8.558, 24.519], [9.86, 4.96, 17.063], [4.891, 6.746, 19.1], [6.357, 6.986, 20.407], [8.089, 4.036, 15.012], [1.117, 3.261, 20.493], [0.858, 6.802, 22.562], [7.518, 1.652, 20.754], [2.108, 6.806, 24.15], [7.363, 6.808, 24.151], [10.227, 8.574, 20.894], [3.527, 7.758, 16.996], [5.098, 10.03, 18.777], [9.945, 1.559, 23.045], [3.58, 10.311, 22.766], [3.255, 1.559, 24.581], [3.58, 6.81, 22.764], [0.854, 3.306, 22.564], [8.511, 1.557, 24.573], [4.696, 1.559, 23.057], [10.226, 1.565, 20.952], [8.99, 8.743, 19.158], [1.18, 10.253, 20.475], [6.428, 10.335, 20.453], [4.696, 5.061, 23.054], [9.493, 9.232, 16.831], [3.618, 5.034, 19.358], [2.598, 10.301, 18.883], [0.857, 10.304, 22.564], [8.828, 3.308, 22.757], [2.109, 3.308, 24.15], [3.254, 8.559, 24.579], [0.951, 6.752, 20.427], [2.328, 6.597, 18.923], [7.744, 10.461, 18.887], [2.177, 5.007, 20.805], [7.662, 3.21, 18.694], [7.262, 5.42, 17.327], [2.525, 5.824, 15.451], [7.291, 7.752, 18.433], [6.108, 3.864, 17.287], [5.94, 11.025, 15.789], [9.458, 10.763, 15.949], [2.05, 4.762, 13.825], [5.158, 1.453, 12.38], [7.082, 1.773, 12.178], [8.335, 6.981, 15.396], [4.219, 8.596, 14.523], [10.217, 3.271, 19.053], [9.161, 5.308, 15.444], [5.252, 3.123, 13.452], [5.185, 6.584, 15.483], [0.4, 0.611, 14.852], [7.863, 10.874, 15.148], [5.966, 2.459, 15.994], [6.754, 7.283, 16.577], [9.386, 1.551, 17.135], [10.144, 5.041, 20.841], [5.037, 0.639, 17.756]]}, "run_times": ["melt and quench of 2 cells with the learned potential PET-MAD, 64 runs (170 atoms): 2,104 to 5,144 s each on 4 vCPUs (AMD EPYC, Intel Xeon).", "r²SCAN relaxation, 128 runs (170 atoms): 124 to 938 s each on 16 vCPUs (AMD EPYC, Intel Xeon).", "HSE06 single point, 3 runs (170 atoms): 432 to 1,078 s each on 16 vCPUs (AMD EPYC, Intel Xeon)."]}